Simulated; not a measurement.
{"formula": "C16H10F4I2N6O2", "space_group": "P-1", "property": "Bader charges", "method": {"name": "r²SCAN+rVV10, with Bader's analysis of the density", "program": "our DFT code", "known_error": "In our tests on over 100 crystals, our DFT code's and VASP's mean charges of an element differed by 0.01 e in the median, and by about 0.3 e at most, in perchlorates, where our DFT code's match a calculation with all the electrons."}, "notes": ["Sites are numbered by element in the order of the structure's list, and are given only where an element's atoms differ by 0.05 e or more.", "A Bader charge is not an oxidation state: in a salt it's usually smaller, and in an alloy it also counts how the atoms share the space.", "Our own script averages the atoms' charges, and gives any maximum of the density on a bond between two like atoms of a non-metal or metalloid to those atoms.", "The values leave out spin–orbit coupling.", "The remaining notes are on the crystal's structure and ground state.", "In a crystal of molecules, the gap in r²SCAN+rVV10 was typically 35 to 45% narrower than by G₀W₀ in our tests."], "caution": "The crystal's structure or ground state is in some doubt; see the notes after the results.", "structure": {"cell": {"a": 5.17, "b": 5.736, "c": 15.896, "alpha": 85.12, "beta": 91.2, "gamma": 77.69}, "sites": [["C", "2i", 0.0008, 0.4564, 0.4166], ["C", "2i", 0.0514, 0.8594, 0.8723], ["C", "2i", 0.1544, 0.0357, 0.8275], ["C", "2i", 0.1346, 0.6652, 0.5267], ["C", "2i", 0.138, 0.6233, 0.442], ["C", "2i", 0.1793, 0.0726, 0.0727], ["C", "2i", 0.3574, 0.57, 0.8193], ["C", "2i", 0.4603, 0.746, 0.7742], ["H", "2i", 0.0693, 0.2236, 0.8325], ["H", "2i", 0.1879, 0.4234, 0.0486], ["H", "2i", 0.4328, 0.2218, -0.0009], ["H", "2i", 0.4446, 0.3818, 0.8161], ["H", "2i", 0.3726, 0.303, 0.2656], ["O", "2i", 0.2699, 0.8584, 0.0628], ["N", "2i", 0.1512, 0.6261, 0.8676], ["N", "2i", 0.2746, 0.254, 0.0375], ["N", "2i", 0.359, 0.9783, 0.7777], ["I", "2i", 0.3476, 0.796, 0.3552], ["F", "2i", -0.0096, 0.4139, 0.3352], ["F", "2i", 0.2665, 0.8204, 0.5556]], "relaxed_in": "r²SCAN+rVV10", "starting_structure": "a measured one from the Crystallography Open Database"}, "values": {"mean_charges_e": {"C": 0.61, "H": 0.26, "O": -1.25, "N": -1.3, "I": 0.29, "F": -0.69}, "charges_of_unlike_sites_e": {"C1": 0.6, "C2": 0.55, "C3": 0.56, "C4": 0.62, "C5": -0.16, "C6": 1.57, "C7": 0.59, "C8": 0.57, "H1": 0.12, "H2": 0.47, "H3": 0.52, "H4": 0.11, "H5": 0.1, "N1": -1.28, "N2": -1.33, "N3": -1.29}, "mean_basin_volumes_Å3": {"C": 8.6, "H": 4.6, "O": 17.2, "N": 15.7, "I": 41.4, "F": 15.7}}, "ground_state": {"method": "r²SCAN+rVV10", "program": "our DFT code", "energy_above_hull_meV_per_atom": 314, "magnetic_order": "none"}, "notes_on_the_results": {"notes": ["The remaining notes are on the crystal's structure and ground state.", "Its volume ends 8% smaller and its cell's a ends 8% shorter than in the measured structure from which it began. The calculation leaves out thermal and zero-point expansion."]}, "run_times": {"this_property": ["Our DFT code, r²SCAN+rVV10 single point with Bader charges (40 atoms, 96 k-points): 31 s on 16 vCPUs (AMD EPYC)."]}}